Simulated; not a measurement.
{"formula": "Ta4Rh5", "space_group": "I4/mmm", "property": "surface energy and work function", "of": {"face": "(1 1 0)", "terminations": ["3 Rh, with 2 Ta at 1.87 Å beneath it as cut", "2 Ta, with Rh at 0.10 Å beneath it as cut"]}, "method": {"name": "r²SCAN on a slab", "program": "dft", "known_error": "In our r²SCAN tests, work functions were 0.2 eV too low on average and up to 0.7 (37 faces of 16 crystals), and five elements' mean surface energies within 21% of measurement; compounds' are untested."}, "notes": ["The surface stress is rough: in our test on one face of a metal, it went from 0.8 to 1.9 N/m with the mesh and the thickness.", "The cut breaks 34.2 Ta–Rh (2.64 to 2.82 Å) and 17.1 Rh–Rh (2.78 to 2.79 Å) bonds per nm², for the two new faces together.", "The slab's two sides differ, so its energy and stress are their means, and any pair of numbers is in the order of the terminations.", "The slab is bare and stoichiometric. A learned potential (PET-OMat) chose its cut and starting positions, from which r²SCAN relaxed it, with its middle held. A reconstruction may have been missed, and no other thickness was tried.", "The values leave out spin–orbit coupling."], "structure": {"cell": {"a": 8.424, "c": 3.928}, "sites": [["Ta", "8i", 0.3132, 0, 0], ["Rh", "2a", 0, 0, 0], ["Rh", "8h", 0.3347, 0.3347, 0]], "relaxed_in": "r²SCAN", "starting_structure": "a calculated one from the Alexandria database", "slab": {"atoms": 27, "thickness_A": 17.9, "surface_cell": {"a": 3.93, "b": 6.27, "gamma": 71.8}}}, "values": {"mean_surface_energy_J_per_m2": 2.83, "work_function_eV": [4.44, 4.37], "mean_tensile_surface_stress_averaged_over_directions_N_per_m": 2.2, "outer_atoms_move_out_from_slab_middle_A": [{"Rh": {"least": -0.2, "greatest": -0.08}}, {"Ta": -0.03}]}, "ground_state": {"method": "r²SCAN", "program": "dft", "energy_above_hull_meV_per_atom": 24, "magnetic_order": "none"}, "notes_on_the_results": {"notes": ["Another cut of this face gives 2.72 J/m²."]}, "run_times": {"this_property": ["The learned potential PET-OMat, first guess at the structure, which DFT may not use (9 atoms): 13 s on 4 vCPUs (AMD EPYC).", "The learned potential PET-OMat, screening and relaxations of candidate slabs, 3 runs (at most 112 atoms): from 36 s (1 face) to 3.3 min (12 faces) on 16 vCPUs (AMD EPYC), summing to 4.6 min.", "r²SCAN relaxation in a fixed cell, 5 runs (cell with vacuum): from 60 s (45 atoms, 25 k-points, 6 steps) to 2.6 min (54 atoms, 40 k-points, 6 steps) on 16 vCPUs (Intel Xeon), summing to 8.1 min.", "r²SCAN single point, 8 runs: from 38 s (9 atoms, 2,156 k-points) to 4.6 min (54 atoms, 70 k-points, cell with vacuum) on 16 vCPUs (Intel Xeon), summing to 17 min.", "r²SCAN single point, 2 runs (9 atoms): 97 s (1,421 k-points) and 3.3 min (1,568 k-points) on 4 vCPUs (Intel Xeon).", "Together these used 8.1 vCPU-hours.", "These runs were for 5 cuts of its faces together."]}}